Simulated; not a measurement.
{"material": "amorphous SiO₂/largely crystalline HfO₂ with an oxide layer of 75% La and 25% Nb", "family": "dipole layers between amorphous silica and largely crystalline hafnia", "design": {"dopant": "Nb", "codopant": "La", "share": 75}, "added_cations_1e14_per_cm2": {"La": 5.44, "Nb": 1.81}, "method": "Learned potentials made this structure. NEP89 quenched the two films, and PET-MAD relaxed them, and then, with every mass set to 25 u, melted the middle of the stack at 5000 K, held it at 3200 K for 4.5 ps, cooled it to 1400 K in 9 ps and then to 100 K, and relaxed it. r²SCAN at 500 eV (PAW, Γ point, dipole correction) then relaxed it for up to 12 steps, towards 0.12 eV/Å. Atoms tagged 0 stayed where the potentials put them, and those tagged 2 moved as one body. The undoped stacks' and crystalline oxides' values were calculated beforehand in the DFT code, with the same PAW files. A threshold shift is the vacuum step of a blank, which is the same stack with a layer of HfO₂, less this stack's.", "check_against_measurements": "This method missed its check: for six elements, differences between mean shifts were 0.32 V off, where 0.25 was allowed and predicting no change gives 0.44. That supports a large change's direction, and not its size. The other quantities are unchecked. No measured shift was compared for Nb.", "limits": "There is no silicon channel, gate metal or fixed charge, and the layer was put at the interface by hand. The potentials have no explicit long-range electrostatics. PET-MAD's energies favour large dipoles more than r²SCAN's do, so it probably exaggerates differences between layers. The slab's free faces can set its gap. The melt's height is fixed by an assumed volume for each oxide, which the added thickness mostly repeats.", "note": "This is one small glass. Its step scatters from glass to glass by 0.6 to 1.2 V, depending on the layer, so only the mean of many is a prediction. A state's shares are as the DFT code divides it among the atoms, and another division would give other shares.", "zero_of_the_shifts": "The blank only adds HfO₂ to HfO₂, which should shift nothing, yet its vacuum step lies 0.26 ± 0.05 V from that of the stack with no layer, for an unknown cause. So the zero of these shifts is unsure by about that much, and those from the blank were mostly more negative than the measured ones.", "threshold_shift_of_all_cells_V": {"mean": -0.548, "standard_error": 0.065, "cells": 128, "mean_from_the_stack_with_no_layer": -0.283}, "r2SCAN": {"vacuum_step_hafnia_less_silica_eV": -1.777, "slab_gap_eV": 3.787, "highest_filled_state_shares": {"Si": 0.02, "O": 0.94, "Hf": 0.0, "La": 0.04, "Nb": 0.0}, "lowest_empty_state_shares": {"Si": 0.0, "O": 0.39, "Hf": 0.55, "La": 0.0, "Nb": 0.06}, "threshold_shift_V": 0.926, "largest_force_left_eV_per_angstrom": 0.155, "dopants": {"La": {"effective_coordination_number": 5.25, "oxygen_bond_angstrom": 2.438, "share_of_its_oxygens_on_Si": 0.5, "share_of_its_oxygens_on_Hf": 0.5}, "Nb": {"effective_coordination_number": 4.79, "oxygen_bond_angstrom": 1.94, "share_of_its_oxygens_on_Si": 0.0, "share_of_its_oxygens_on_Hf": 0.73}}, "Si_O_Si_bridges": 42, "oxygens_on_one_Si": 12, "O_O_bonds": 0}, "structure_from_the_learned_potentials": {"cell_angstrom": [10.5, 10.5, 30.0], "elements": "Si O Si O O O O O O Si O O O O Si Si O Si O Si O O O O Si O Si Si O O Si O O Si Si Si O O O Si O Si O O O Si Si Si Si O O O O O O O O O O O Si Si O O Si O O Si O O O O O O O Hf Hf O O Hf O O O Hf O O Hf O Hf O O Hf O Hf O O Hf Hf O O Hf O O Hf O O O O Hf Hf Hf O O O O O Hf O Hf O O O O O O O O Hf Hf O O O Hf Hf Hf O O O O O O Hf Hf O La O O La Nb Nb La O O O La O O O O O La La O O O O", "tags": "0001010000110101000111100111100111110110010100100001100100011101111000111121211111212121212121111122121121212222111221222221121112212212122212221111111111111111111111", "positions_angstrom": [[9.522, 5.212, 6.661], [1.116, 10.161, 7.872], [8.882, 2.516, 6.654], [2.403, 10.025, 11.627], [2.77, 6.05, 5.829], [8.489, 2.651, 12.994], [8.828, 3.955, 5.877], [6.67, 3.954, 9.227], [2.35, 8.626, 5.946], [1.227, 9.735, 6.282], [10.027, 10.079, 19.394], [0.148, 5.486, 11.964], [7.623, 1.512, 6.387], [4.178, 8.373, 10.233], [9.323, 7.994, 6.601], [3.432, 4.531, 9.41], [2.025, 3.406, 5.566], [4.542, 7.228, 9.112], [2.175, 1.933, 7.617], [3.629, 9.896, 10.535], [8.571, 1.114, 10.793], [0.877, 1.202, 10.142], [2.012, 2.264, 12.226], [5.944, 7.46, 8.293], [6.15, 8.318, 6.913], [4.902, 0.074, 11.265], [9.067, 5.639, 11.476], [10.039, 7.824, 9.716], [3.131, 0.27, 9.283], [8.635, 5.38, 8.029], [1.447, 2.0, 6.16], [7.161, 9.408, 10.737], [6.366, 2.369, 11.18], [6.16, 9.832, 11.965], [7.191, 5.84, 14.144], [1.41, 0.853, 11.723], [1.71, 0.561, 5.439], [4.232, 3.165, 9.769], [5.758, 8.78, 13.095], [3.375, 7.465, 6.397], [9.518, 6.581, 5.818], [7.651, 1.76, 11.99], [7.717, 8.217, 6.493], [4.468, 5.757, 9.721], [3.365, 7.484, 8.022], [2.111, 4.739, 6.542], [10.228, 0.238, 17.908], [8.258, 4.146, 9.004], [6.875, 0.624, 7.553], [3.033, 4.495, 7.838], [9.944, 7.774, 8.107], [6.979, 8.264, 17.275], [0.366, 0.558, 12.945], [5.924, 9.937, 7.005], [8.842, 2.826, 8.252], [9.736, 9.35, 10.142], [4.935, 7.755, 5.942], [0.576, 4.932, 7.041], [10.242, 9.147, 5.912], [0.977, 7.266, 10.208], [8.381, 10.218, 10.002], [5.784, 2.684, 9.697], [5.98, 1.523, 8.546], [8.926, 6.939, 10.536], [1.537, 6.088, 11.21], [8.873, 4.343, 10.499], [4.323, 10.338, 18.049], [1.67, 0.915, 8.769], [10.326, 1.927, 6.282], [8.086, 10.448, 8.398], [2.109, 4.838, 10.305], [2.555, 6.593, 12.299], [7.516, 7.287, 14.864], [8.623, 3.42, 20.124], [1.472, 4.676, 24.557], [2.599, 10.326, 19.24], [8.477, 6.121, 23.027], [8.349, 1.01, 21.0], [10.338, 7.032, 18.944], [10.286, 8.222, 20.491], [7.016, 1.058, 18.869], [1.544, 1.148, 20.811], [6.72, 2.286, 22.551], [9.957, 5.053, 19.565], [1.465, 2.233, 24.494], [8.212, 8.657, 20.571], [3.221, 3.528, 24.133], [8.983, 4.87, 17.84], [6.722, 3.535, 24.137], [4.524, 6.606, 17.34], [4.975, 9.927, 24.553], [2.877, 3.16, 20.489], [10.219, 7.528, 22.536], [6.863, 10.188, 20.247], [3.111, 5.16, 19.577], [1.728, 8.919, 20.547], [6.684, 2.597, 20.261], [8.134, 6.503, 16.793], [6.725, 10.255, 22.74], [8.478, 9.933, 24.551], [4.713, 1.759, 17.282], [3.225, 4.999, 22.741], [9.484, 0.015, 16.505], [10.119, 1.897, 20.355], [10.222, 10.254, 22.73], [1.204, 4.54, 17.648], [3.22, 2.278, 22.545], [1.247, 6.353, 20.959], [4.975, 0.87, 23.031], [10.225, 8.782, 24.119], [1.473, 0.867, 23.018], [10.214, 2.282, 22.54], [8.658, 6.103, 20.863], [5.641, 5.717, 13.831], [4.968, 6.441, 20.894], [8.473, 2.24, 24.503], [4.975, 6.118, 23.03], [8.158, 5.631, 12.801], [3.226, 8.781, 24.123], [6.735, 7.534, 22.545], [3.229, 7.527, 22.541], [3.227, 10.251, 22.733], [4.969, 4.679, 24.561], [2.166, 8.483, 15.267], [0.823, 3.62, 20.257], [1.474, 7.485, 24.489], [4.947, 3.656, 20.435], [4.93, 4.926, 18.606], [6.868, 7.071, 20.376], [8.485, 7.49, 24.502], [6.724, 5.006, 22.748], [2.309, 5.14, 15.254], [8.473, 0.874, 23.025], [1.474, 6.113, 23.023], [3.012, 7.102, 20.407], [4.968, 2.236, 24.507], [3.978, 3.788, 17.215], [4.98, 7.486, 24.5], [8.474, 4.684, 24.558], [10.224, 5.0, 22.737], [5.759, 8.643, 19.588], [6.73, 8.783, 24.129], [10.22, 3.53, 24.129], [1.476, 9.927, 24.544], [0.206, 3.184, 13.214], [5.383, 0.903, 20.925], [4.947, 8.977, 15.82], [3.96, 7.248, 13.932], [2.129, 3.676, 16.33], [5.046, 8.406, 17.565], [7.112, 9.633, 15.16], [9.812, 7.232, 16.291], [1.354, 10.406, 17.683], [3.178, 8.242, 18.716], [1.496, 0.132, 15.121], [3.118, 1.735, 16.062], [6.312, 1.369, 16.154], [6.206, 3.292, 18.276], [7.018, 0.467, 12.837], [7.711, 4.909, 15.447], [8.12, 2.774, 16.901], [1.415, 6.973, 16.853], [6.713, 5.993, 18.728], [0.718, 2.682, 15.413], [10.03, 1.831, 18.304], [3.256, 1.876, 19.067]]}, "structure_after_r2SCAN": {"cell_angstrom": [10.5, 10.5, 30.0], "elements": "Si O Si O O O O O O Si O O O O Si Si O Si O Si O O O O Si O Si Si O O Si O O Si Si Si O O O Si O Si O O O Si Si Si Si O O O O O O O O O O O Si Si O O Si O O Si O O O O O O O Hf Hf O O Hf O O O Hf O O Hf O Hf O O Hf O Hf O O Hf Hf O O Hf O O Hf O O O O Hf Hf Hf O O O O O Hf O Hf O O O O O O O O Hf Hf O O O Hf Hf Hf O O O O O O Hf Hf O La O O La Nb Nb La O O O La O O O O O La La O O O O", "tags": "0001010000110101000111100111100111110110010100100001100100011101111000111121211111212121212121111122121121212222111221222221121112212212122212221111111111111111111111", "positions_angstrom": [[9.522, 5.212, 6.661], [1.116, 10.161, 7.872], [8.882, 2.516, 6.654], [2.3, 9.897, 11.56], [2.77, 6.05, 5.829], [8.386, 2.51, 13.117], [8.828, 3.955, 5.877], [6.67, 3.954, 9.227], [2.35, 8.626, 5.946], [1.227, 9.735, 6.282], [9.878, 9.806, 18.782], [0.173, 5.498, 11.925], [7.623, 1.512, 6.387], [4.179, 8.37, 10.216], [9.323, 7.994, 6.601], [3.436, 4.518, 9.403], [2.025, 3.406, 5.566], [4.542, 7.228, 9.112], [2.175, 1.933, 7.617], [3.582, 9.859, 10.532], [8.549, 1.11, 10.798], [0.812, 1.21, 10.087], [1.994, 2.009, 12.264], [5.944, 7.46, 8.293], [6.15, 8.318, 6.913], [4.823, 0.044, 11.3], [9.111, 5.618, 11.401], [10.046, 7.829, 9.703], [3.112, 0.28, 9.306], [8.635, 5.38, 8.029], [1.447, 2.0, 6.16], [7.112, 9.404, 10.575], [6.347, 2.335, 11.189], [6.124, 9.737, 11.822], [6.946, 5.426, 13.772], [1.291, 0.716, 11.611], [1.71, 0.561, 5.439], [4.236, 3.158, 9.765], [5.82, 8.541, 12.813], [3.375, 7.465, 6.397], [9.518, 6.581, 5.818], [7.595, 1.677, 12.014], [7.717, 8.217, 6.493], [4.455, 5.756, 9.716], [3.365, 7.484, 8.022], [2.111, 4.739, 6.542], [10.056, -0.014, 17.31], [8.258, 4.146, 9.004], [6.875, 0.624, 7.553], [3.033, 4.495, 7.838], [9.944, 7.774, 8.107], [6.828, 8.065, 16.958], [0.162, 0.382, 12.704], [5.924, 9.937, 7.005], [8.842, 2.826, 8.252], [9.737, 9.349, 10.153], [4.935, 7.755, 5.942], [0.576, 4.932, 7.041], [10.242, 9.147, 5.912], [0.985, 7.254, 10.157], [8.387, 10.225, 9.98], [5.787, 2.679, 9.703], [5.98, 1.523, 8.546], [8.932, 6.929, 10.497], [1.551, 6.078, 11.149], [8.949, 4.296, 10.464], [4.17, 10.111, 17.559], [1.67, 0.915, 8.769], [10.326, 1.927, 6.282], [8.086, 10.448, 8.398], [2.087, 4.789, 10.278], [2.603, 6.591, 12.183], [6.858, 6.84, 14.623], [8.522, 3.175, 19.525], [1.32, 4.401, 23.903], [2.395, 10.069, 18.627], [8.326, 5.846, 22.372], [8.174, 0.751, 20.337], [10.16, 6.778, 18.259], [10.098, 7.932, 19.833], [6.797, 0.785, 18.224], [1.383, 0.824, 20.184], [6.569, 2.01, 21.897], [9.9, 4.767, 18.937], [1.314, 1.957, 23.84], [8.029, 8.411, 19.919], [3.069, 3.253, 23.479], [8.91, 4.601, 17.226], [6.57, 3.26, 23.483], [4.439, 6.351, 16.677], [4.824, 9.651, 23.899], [2.758, 2.916, 19.86], [10.067, 7.253, 21.882], [6.658, 9.924, 19.607], [2.987, 4.889, 18.954], [1.546, 8.617, 19.911], [6.586, 2.342, 19.602], [7.864, 6.182, 16.374], [6.574, 9.98, 22.086], [8.326, 9.658, 23.897], [4.677, 1.498, 16.739], [3.074, 4.724, 22.087], [9.158, -0.222, 16.005], [9.979, 1.631, 19.741], [10.07, 9.979, 22.076], [1.05, 4.252, 17.215], [3.068, 2.003, 21.891], [1.073, 6.056, 20.284], [4.824, 0.594, 22.377], [10.073, 8.507, 23.465], [1.321, 0.591, 22.364], [10.062, 2.007, 21.885], [8.544, 5.885, 20.215], [5.509, 5.156, 13.182], [4.823, 6.13, 20.259], [8.322, 1.965, 23.849], [4.824, 5.842, 22.376], [8.169, 5.533, 12.676], [3.075, 8.505, 23.469], [6.584, 7.258, 21.89], [3.077, 7.251, 21.887], [3.075, 9.976, 22.079], [4.818, 4.403, 23.907], [2.097, 8.116, 14.848], [0.712, 3.325, 19.705], [1.323, 7.21, 23.835], [4.828, 3.373, 19.782], [4.798, 4.653, 17.976], [6.716, 6.821, 19.765], [8.333, 7.214, 23.848], [6.572, 4.731, 22.094], [1.816, 4.559, 14.636], [8.321, 0.598, 22.371], [1.322, 5.837, 22.368], [2.854, 6.824, 19.757], [4.816, 1.96, 23.853], [3.848, 3.537, 16.594], [4.828, 7.211, 23.846], [8.323, 4.408, 23.904], [10.072, 4.724, 22.083], [5.474, 8.369, 19.128], [6.578, 8.508, 23.475], [10.069, 3.254, 23.475], [1.324, 9.651, 23.89], [0.197, 3.112, 13.038], [5.21, 0.658, 20.296], [4.835, 8.84, 15.378], [4.176, 6.974, 13.731], [1.936, 3.269, 15.93], [4.858, 8.17, 17.076], [7.165, 9.314, 14.866], [9.386, 7.089, 15.607], [1.162, 10.135, 17.035], [3.009, 7.965, 18.087], [1.658, -0.168, 14.556], [3.048, 1.451, 15.542], [6.215, 1.064, 15.581], [6.093, 3.036, 17.631], [6.985, 0.317, 12.746], [7.487, 4.538, 15.057], [8.067, 2.447, 16.128], [1.006, 6.628, 16.1], [6.592, 5.693, 18.138], [0.503, 2.217, 15.154], [9.905, 1.576, 17.709], [3.02, 1.656, 18.41]]}, "run_times": ["melt and quench of 2 cells with the learned potential PET-MAD, 64 runs (166 atoms): 2,450 to 6,468 s each on 4 vCPUs (AMD EPYC, Intel Xeon).", "r²SCAN relaxation, 128 runs (166 atoms): 124 to 1,191 s each on 16 vCPUs (AMD EPYC, Intel Xeon).", "HSE06 single point, 4 runs (166 atoms): 526 to 824 s each on 16 vCPUs (AMD EPYC, Intel Xeon)."]}